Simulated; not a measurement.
{"formula": "Ca6RhAg5", "space_group": "Cmmm", "property": "orbital make-up of the electronic states", "method": {"name": "r²SCAN, with Löwdin's projections of the states", "program": "our DFT code", "known_error": "In our tests on 61 crystals, our DFT code and VASP agreed within 0.05 eV on a centre and 1 point on a share nine times in ten, but another choice of orbitals often changes a share by 10 to 60% of itself, and typically moves a centre by 0.1 eV, or by 0.3 for an early metal's d and 0.7 for a metal's p."}, "notes": ["Our DFT code projects the states on free atoms' orbitals, made orthogonal by Löwdin's method, and our own script averages over energy, so counts and shares are approximate.", "A shell's centre is the mean energy of the middle 80% of its filled states, over all its element's atoms, and its marks are the means around their 10% and 90% points. Its count includes its share of the bonds, so a formally empty shell has one too.", "Energies are from the Fermi level, and states are counted down to −12 eV. A shell may have gaps between its marks, so its centre is a mean and needn't be a level. Weight in a distant band can pull a mark far out, and the centre too.", "Densities of states are of both spins, and are converged to about 5%, except beside narrow peaks and in dips. Those at the Fermi level are averaged over about 0.1 eV, so beside a steep edge they take in its tail.", "The empty d shell of Ca is projected on for the shares, and not for the counts.", "The d shell of Ca is wide enough to take in part of the neighbours' states, so its weight at the Fermi level can be too high."], "caution": "Some of these results are doubtful; see the notes after them.", "values": {"filled_shells": {"Rh 4d": {"electrons_per_atom": 9.0, "centre_eV": -1.64, "lower_mark_eV": -2.2, "upper_mark_eV": -1.1}, "Ag 4d": {"electrons_per_atom": 9.9, "centre_eV": -5.13, "lower_mark_eV": -5.4, "upper_mark_eV": -4.8}}, "states_at_the_fermi_level_per_eV_per_atom": 0.58, "mean_states_per_eV_per_atom_in_ranges_from_the_fermi_level": {"−1.5 to 0 eV": 0.39, "−0.3 to 0 eV": 0.44, "0 to 0.3 eV": 0.71, "0 to 1.5 eV": 0.6}, "shares_at_the_fermi_level_percent": {"Ca 3d": 53, "Rh 4d": 4, "Ag 4d": 2, "the rest": 41}, "states_at_the_fermi_level_per_eV_per_atom_of_its_element": {"Ca 3d": 0.62, "Rh 4d": 0.25, "Ag 4d": 0.024}}, "structure": {"cell": {"a": 5.135, "b": 15.367, "c": 7.288}, "sites": [["Ca", "4k", 0, 0, 0.2365], ["Ca", "8n", 0, 0.3405, 0.2425], ["Rh", "2b", 0.5, 0, 0], ["Ag", "2c", 0.5, 0, 0.5], ["Ag", "4i", 0, 0.1699, 0], ["Ag", "4j", 0, 0.1698, 0.5]], "relaxed_in": "r²SCAN", "starting_structure": "a calculated one from the Alexandria database"}, "ground_state": {"method": "r²SCAN", "program": "our DFT code", "energy_above_hull_meV_per_atom": 32, "magnetic_order": "none"}, "notes_on_the_results": {"notes": ["Within 1.5 eV of the Fermi level the density of states, per eV and atom and averaged over about 0.1 eV, is highest (1.02) at the lower end of that range. Within 1.5 eV of the Fermi level it is lowest (0.32) at −0.50 eV.", "The rest of the states lies in shells that aren't named, such as most elements' outer s, or in no orbital, as between the atoms. At the Fermi level it is so large that the named shells are a poor description. Most metals' empty p shells aren't projected on, so their neighbours' counts and shares take in part of that weight."]}, "run_times": {"this_property": ["Our DFT code, r²SCAN single point with density of states, 2 runs (12 atoms, 245 k-points, 1,764-point k-mesh for the density of states): 54 to 57 s each on 16 vCPUs (AMD EPYC).", "Of these, the runs added for the analysis of the shells (methods run: r²SCAN) used 14 vCPU-minutes.", "Of these, the runs added for the analysis of the Fermi level (methods run: r²SCAN) used 15 vCPU-minutes.", "A calculation may also rest on runs that weren't added for it."]}}